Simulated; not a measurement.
{"formula": "Ba6SnO2", "space_group": "C2/m", "property": "magnetic moments under pressure", "method": {"name": "r²SCAN+rVV10, from cells of slightly less and more volume with the shape and atoms relaxed, at 0 K", "program": "dft", "known_error": "In our tests of r²SCAN on three strongly magnetic metals, the net moment's fall with pressure was within 12% of the measured one in two of them, but three times too small in YFe₂, and in 29 crystals whose d ln m/d ln V was 1 or more, another meta-GGA found no magnetic order in half, and typically differed by a factor of two in the rest."}, "notes": ["Its molecules, chains or layers are only weakly bound to one another, so the modulus, and any slope per GPa, is rough.", "The values leave out spin–orbit coupling."], "caution": "Some of these results are doubtful; see the notes after them.", "structure": {"cell": {"a": 15.13, "b": 5.637, "c": 10.974, "beta": 128.05}, "sites": [["Ba", "4i", 0.009, 0, 0.3221], ["Ba", "4i", 0.2871, 0, 0.1337], ["Ba", "4i", 0.3363, 0, 0.7799], ["Sn", "2a", 0, 0, 0], ["O", "4i", 0.1989, 0, 0.8437]], "relaxed_in": "r²SCAN+rVV10", "starting_structure": "a calculated one from the Alexandria database"}, "values": {"log_moment_slope_with_log_volume": 0.03, "hydrostatic_bulk_modulus_GPa": 9.5}, "ground_state": {"method": "r²SCAN+rVV10", "program": "dft", "energy_above_hull_meV_per_atom": 110, "magnetic_order": "ferromagnetic", "kind_of_order_is_decided_in_this_method": false}, "notes_on_the_results": {"notes": ["With 2% less and more volume (steps of 0.02 in ln V), and the shape and atoms relaxed, in the same magnetic order, the pressure changes by +0.20 and −0.18 GPa, which is a bulk modulus of 9.5 GPa. Each 1% of volume changes a by 0.08%, b by 0.22% and c by 0.62%, and the angles too.", "The integral of the spin density's size, which is 0.25 μB per atom, changes by +0.14% when squeezed and by +0.24% when stretched, so d ln m/d ln V is 0.03. The net moment changes by −0.005 and +0.010 μB per formula unit.", "In this method a strain lowers the structure's energy, so it is mechanically unstable, and these results are for it with its symmetry kept.", "The remaining notes are on the crystal's structure and ground state.", "The magnetic order is undecided, since a rougher run with opposed spins, which are slight within the atomic spheres, ended near or below parallel spins and wasn't followed up. DFT often gives a metal weak moments that the real one lacks, so this one's may not be real."]}, "run_times": {"this_property": ["r²SCAN+rVV10 relaxation in a fixed cell, 9 runs (9 atoms, 288 k-points, spin-polarised): from 48 s (1 step) to 94 s (5 steps) on 16 vCPUs (AMD EPYC), summing to 12 min."]}}